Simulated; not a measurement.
{"formula": "Rb2Cr2UO10", "space_group": "P-1", "property": "spin–orbit splittings at the band edges", "method": {"name": "r²SCAN with spin–orbit coupling", "program": "dft", "known_error": "In our tests on 11 semiconductors with no atom heavier than tellurium, r²SCAN's split-off energies were typically 5% under the measured ones (in Carrier and Wei, arXiv:cond-mat/0403409), while its gaps are usually too narrow, and its spin splittings have had only one test against measurement (Sakano et al., arXiv:1205.3005)."}, "notes": ["The bands, and so the gap, were made self-consistent with spin–orbit coupling, with no atom moved.", "The crystal has an inversion, which with time reversal keeps every level twofold, so no band's spins are split.", "The remaining notes are on the crystal's structure and ground state.", "Where empty 5f levels set the gap, that in r²SCAN can be far narrower than a hybrid functional's, and we haven't tested it against measurement.", "With spin–orbit coupling a gap in r²SCAN is usually too narrow, so it needn't be nearer the real one than the gap without."], "caution": "The crystal's structure or ground state is in some doubt; see the notes after the results.", "values": {"r²SCAN_gap_without_the_coupling_eV": 2.58, "r²SCAN_gap_with_the_coupling_eV": 2.27, "valence_top_at": "Γ", "conduction_bottom_at": "Γ", "valence_spin_splitting_meV": 0, "valence_spin_splitting_coefficient_α_eV_Å": 0, "conduction_spin_splitting_meV": 0, "conduction_spin_splitting_coefficient_α_eV_Å": 0}, "structure": {"cell": {"a": 7.835, "b": 10.507, "c": 13.804, "alpha": 100.48, "beta": 102.78, "gamma": 94.77}, "sites": [["Rb", "2i", 0.0406, 0.3012, 0.4365], ["Rb", "2i", 0.0694, 0.4704, 0.8264], ["Rb", "2i", 0.3282, 0.0432, 0.6391], ["Rb", "2i", 0.3914, 0.2653, 1.0212], ["Cr", "2i", 0.1386, 0.9082, 0.3437], ["Cr", "2i", 0.0853, 0.8205, 0.8345], ["Cr", "2i", 0.4159, 0.6629, 0.6703], ["Cr", "2i", 0.3773, 0.6065, 0.148], ["U", "2i", 0.1728, 0.8937, 0.0756], ["U", "2i", 0.3938, 0.6469, 0.4358], ["O", "2i", -0.0075, 0.7748, 0.0731], ["O", "2i", 0.0656, 0.2934, 0.2316], ["O", "2i", 0.0057, 0.9329, 0.9131], ["O", "2i", 0.035, 0.197, 0.6966], ["O", "2i", 0.0965, 0.0318, 0.4178], ["O", "2i", 0.1732, 0.5698, 0.4227], ["O", "2i", 0.2043, 0.9542, 0.246], ["O", "2i", 0.2447, 0.5888, 0.6911], ["O", "2i", 0.2176, 0.5148, 0.0647], ["O", "2i", 0.1817, 0.8868, 0.7619], ["O", "2i", 0.2231, 0.7636, 0.9221], ["O", "2i", 0.3045, 0.8427, 0.409], ["O", "2i", 0.3573, 0.7672, 0.5943], ["O", "2i", 0.3516, 0.0093, 0.0741], ["O", "2i", 0.3455, 0.6049, 0.2645], ["O", "2i", 0.3831, 0.7602, 0.1301], ["O", "2i", 0.3857, 0.2761, 0.55], ["O", "2i", 0.4411, 0.4462, 0.8655], ["O", "2i", 0.4451, 0.2698, 0.2274], ["O", "2i", 0.5054, 0.559, 0.5904]], "relaxed_in": "r²SCAN", "starting_structure": "a calculated one from the Materials Project"}, "ground_state": {"method": "r²SCAN", "program": "dft", "energy_above_hull_meV_per_atom": 0, "magnetic_order": "none"}, "notes_on_the_results": {"notes": ["Without the coupling, neither edge is a threefold level that lies clear of the other bands, so no split-off energy is given.", "The remaining notes are on the crystal's structure and ground state.", "The crystal's relaxation moved far from the starting structure.", "The ground state's band edges weren't searched for again with spin–orbit coupling, so its gap with that may be too wide."]}, "run_times": {"this_property": ["r²SCAN+SOC single point with band energies (60 atoms, 12 k-points, with a search for the band edges over many further k-points): 3.8 min on 16 vCPUs (Intel Xeon)."]}}